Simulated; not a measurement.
{"formula": "TaRh3Al2", "space_group": "P4/mmm", "property": "optical response and colour of a metal", "method": {"name": "r²SCAN", "program": "dft", "known_error": "In our tests on 21 metals, its reflectance near 633 nm missed the measured one by 4 percentage points in the median, but by 19 to 28 in copper, TiN and AuAl₂, and in an earlier test by 38 in VN."}, "notes": ["The spectrum is that of independent particles, without local fields or spin–orbit coupling. The free electrons' damping isn't calculated, but taken as 0.1 eV. The transitions between bands are smeared by 0.1 eV, and their lifetimes, which would smooth peaks and dips, are left out.", "A reflectance is a flat surface's at normal incidence, and the colour is that of its mirror reflection in daylight. They and ε are means over polarisations. The film is free-standing and has that mean ε, and the sunlight is AM1.5G. The sphere is far smaller than the wavelength, and a value for a range is a mean over photon energy.", "The lowest plasmon is taken as the first energy at which ε₁ rises through zero with an ε₂ under 2, or under 5 if that zero is sharp. The strongest peak of energy loss can lie far higher. Over 8 eV ε₁ often grazes zero, so the plasmon can be many eV wide, and another zero could have counted. Its energy hasn't been tested against measurement."], "values": {"unscreened_plasma_energy_of_free_electrons_eV": 5.44, "least_unscreened_plasma_energy_over_polarisations_eV": 5.36, "polarisation_of_plasmon_and_onset": "none, as they are those of the mean ε", "lowest_plasmon_eV": 17.16, "interband_onset_eV": null, "reflectance_percent": {"450 nm": 47, "550 nm": 56, "633 nm": 53, "650 nm": 54}, "permittivity_at_633_nm": {"ε1": 1.5, "ε2": 21}, "interband_ε2": {"0.5 eV": 19, "0.75 eV": 19, "1 eV": 20, "1.25 eV": 23, "1.5 eV": 26, "2 eV": 20, "3 eV": 12, "5 eV": 9.3}, "colour_CIELAB": {"L*": 79, "a*": -4, "b*": 7, "C*": 8}, "sunlight_absorbed_by_an_opaque_piece_percent": 43, "daylight_through_a_10_nm_film_percent": 22, "width_of_hyperbolic_range_eV": 0.0, "absorption_of_a_small_sphere_in_water_um2_per_um3": {"400 to 700 nm": 16, "700 to 1350 nm": 5.6}, "mean_interband_ε2_from_800_to_2500_nm": 22}, "structure": {"cell": {"a": 2.902, "c": 9.961}, "sites": [["Ta", "1a", 0, 0, 0], ["Rh", "1d", 0.5, 0.5, 0.5], ["Rh", "2h", 0.5, 0.5, 0.1914], ["Al", "2g", 0, 0, 0.3439]], "relaxed_in": "r²SCAN", "starting_structure": "a calculated one from the Open Quantum Materials Database"}, "ground_state": {"method": "r²SCAN", "program": "dft", "energy_above_hull_meV_per_atom": 0, "magnetic_order": "none"}, "notes_on_the_results": {"notes": ["The DFT code found the electrons' ground state again for the spectrum, with its own PAW datasets, at the structure that an earlier build had relaxed. The spectrum's ε₁ includes, at each photon energy, the part from the empty bands above those that are summed, and from the atoms' cores where their datasets allow that.", "The free electrons' plasma energy is 5.44 eV (5.5 across c and 5.4 along c). The mean ε₁ first rises through zero at 1.10 eV, but with an ε₂ of 24 that is too damped to count as a plasmon. The lowest zero that is sharp, or has little loss, is the plasmon at 17.16 eV.", "Up to 8 eV, the mean ε₂ of the transitions between bands has a local peak of 27 at 1.5 eV. It is already over 1 at 0.3 eV, the lowest energy that is looked at, so no onset is given. A clear window, in which it stays under 1 just above the plasmon, is looked for only where the plasmon lies under 5 eV.", "At 633 nm, by axis, ε is 5.5 + 19i across c and −6.5 + 23i along c. Depending on the polarisation, it reflects 49% across c and 62% along c, a contrast of 12 points by the unrounded values.", "The absorption of a small sphere of it in water has no strong, clear peak between 0.5 and 5 eV, but rises to 52 μm² per μm³ by 5 eV. The sphere's plasmon needs ε₁ near −3.5 and a small ε₂.", "From 1.45 eV to 2.38 eV, ε₁ is negative for one polarisation and positive for another, and that is the widest of several such stretches. But to count as hyperbolic it has to be larger in size than ε₂ in both, and no such range is 0.05 eV wide. Within that stretch it comes nearest at 2.04 eV, where ε is 5.9 + 20i across c and −6.3 + 22i along c.", "ε₁ only grazes zero at the plasmon of 17.16 eV, so a small change in ε₁ would remove that crossing. At energies just above the plasmon it stays under 0.01, and it turns negative again at 17.17 eV. Its widest positive stretch after that is from 22.45 eV to the spectrum's end, at 24.00 eV."]}, "run_times": {"this_property": ["r²SCAN single point with independent-particle optics (6 atoms, 726 k-points, 48 empty bands, k·p interpolation between 363 of the k-points): 39 s on 16 vCPUs (Intel Xeon)."]}}